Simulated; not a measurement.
{"formula": "WOI3", "space_group": "P4_2/mnm", "property": "magnetic ordering temperature, exchange couplings and magnons", "method": {"name": "r²SCAN+U+rVV10 (U = 3 eV on W) fit to collinear orders' energies, with a classical Monte Carlo", "program": "The DFT code and UppASD 6.0.2", "known_error": "On oxides and fluorides with a U it was mostly too low, and came within a quarter of the measured ordering temperature for 7 of 9 in our first test but only 1 of 11 in a second, where it gave 0.1 to 2 times the measured one, and it was far too high for a ferromagnetic iodide."}, "notes": ["These values belong to the calculated collinear order, which may well not be the real one, and another order would have others.", "The couplings are from the energies of collinear orders, with the relaxed crystal held. 10 runs were made, in cells of up to 40 atoms. The k-meshes have 16 to 32 points.", "The magnons are from linear spin-wave theory without anisotropy.", "The Curie–Weiss temperature is much rougher than an ordering temperature, and can have the wrong sign where couplings compete.", "A coupling's neighbours are the number of such pairs that an atom of its first site has, on average.", "With the same couplings, quantum spins S would have mean-field and Curie–Weiss temperatures (S + 1)/S times as large as these classical ones.", "With a U the couplings and magnons may still be too strong. Classical spins order too low, which can hide that in the temperature.", "The values leave out spin–orbit coupling.", "The remaining notes are on the crystal's structure and ground state.", "The magnetic orders were compared without spin–orbit coupling, which is strong on W, and can change which is lowest.", "r²SCAN+U+rVV10 can choose the wrong magnetic order, or give one to a crystal that really has none.", "A U can give moments to a compound with one d electron that really has none, as it does the metal SrVO₃, and VO₂, whose ions really pair."], "caution": "The crystal's structure or ground state is in some doubt; see the notes after the results.", "structure": {"cell": {"a": 12.693, "c": 3.784}, "sites": [["W", "4f", 0.116, 0.116, 0], ["O", "4g", 0.3888, 0.6112, 0], ["I", "4g", 0.1075, 0.8925, 0], ["I", "8i", 0.1089, 0.3273, 0]], "relaxed_in": "r²SCAN+U+rVV10 (U = 3 eV on W)", "starting_structure": "a calculated one from the Materials Project"}, "values": {"neel_temperature_K": 47, "mean_field_temperature_K": 102, "curie_weiss_temperature_K": 88, "model_keeps_the_order": true, "magnon_bandwidth_meV": 98, "fastest_magnon_speed_km_per_s": 6.4, "slowest_magnon_speed_km_per_s": 3.6, "mean_spins_with_what_they_induce_μB": {"W": 1.0}, "chief_couplings": [{"pair": "W–W", "distance_Å": 3.78, "neighbours": 2, "spins": "parallel", "J_meV": 7.3}, {"pair": "W–W", "distance_Å": 4.16, "neighbours": 1, "spins": "parallel", "J_meV": 9.1}, {"pair": "W–W", "distance_Å": 5.63, "neighbours": 2, "spins": "parallel", "J_meV": 0.45}, {"pair": "W–W", "distance_Å": 7.45, "neighbours": 8, "spins": "opposed", "J_meV": -0.24}]}, "ground_state": {"method": "r²SCAN+U+rVV10", "program": "dft", "energy_above_hull_meV_per_atom": 17, "magnetic_order": "antiferromagnetic"}, "notes_on_the_results": {"notes": ["They are fitted to E = −Σ J e·e over pairs of unit vectors, so a positive J favours parallel spins. There are 4 couplings, out to 7.4 Å, which take in those of longer bonds. The fit misses the energies by 0.01 meV per spin, where those energies span 25 meV per spin.", "All of one atom's couplings add up to: W +26.5 meV. In such a sum each counts as positive where it favours this order. In the model, parallel spins lie 1.9 meV per spin above this order, with the structure held.", "In the model this order is stable against every small turn, so no spiral, canting or other order lies lower.", "The remaining notes are on the crystal's structure and ground state.", "Learned potentials relaxed some other structures of this formula and put them higher, and DFT didn't calculate them, so one may still be lower.", "A U works against bonds between atoms of Mo or W, and favours moments in their place. In this crystal, atoms of Mo or W have moments, and their polyhedra share edges or faces. Not all such neighbours really bond. But if these do, their moments, their couplings and the gap may be false, and a form with shorter bonds may be more stable. An oxide may also seem much more stable than it is: of 36 with such moments, the U lowered the energy above the hull in 28, and by over 100 meV per atom in 11.", "The gap in r²SCAN+U+rVV10 may be too narrow, but a U on Mo or W can also open a gap in a crystal that is really a metal."]}, "run_times": {"this_property": ["r²SCAN+U+rVV10 single point, 10 runs (spin-polarised): from 16 s (20 atoms, 32 k-points) to 53 s (40 atoms, 16 k-points) on 16 vCPUs, summing to 4.8 min.", "UppASD, classical Heisenberg Monte Carlo temperature scan with the model's ground state and spin waves (4 spins and 26 couplings per cell, supercells of some thousands of spins): 29 s on 16 vCPUs (AMD EPYC).", "Together these used 84 vCPU-minutes."]}}